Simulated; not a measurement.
{"formula": "KBa2Ta3O10", "space_group": "P4/mmm", "property": "spin–orbit splittings at the band edges", "method": {"name": "r²SCAN with spin–orbit coupling", "program": "dft", "known_error": "In our tests on 11 semiconductors with no atom heavier than tellurium, r²SCAN's split-off energies were typically 5% under the measured ones (in Carrier and Wei, arXiv:cond-mat/0403409), while its gaps are usually too narrow, and its spin splittings have had only one test against measurement (Sakano et al., arXiv:1205.3005)."}, "notes": ["The bands, and so the gap, were made self-consistent with spin–orbit coupling, with no atom moved.", "The crystal has an inversion, which with time reversal keeps every level twofold, so no band's spins are split.", "The remaining notes are on the crystal's structure and ground state.", "The gap in r²SCAN is typically 20 to 30% too narrow, by our tests."], "structure": {"cell": {"a": 3.945, "c": 15.696}, "sites": [["K", "1a", 0, 0, 0], ["Ba", "2g", 0, 0, 0.3539], ["Ta", "1d", 0.5, 0.5, 0.5], ["Ta", "2h", 0.5, 0.5, 0.2043], ["O", "2e", 0, 0.5, 0.5], ["O", "2h", 0.5, 0.5, 0.092], ["O", "2h", 0.5, 0.5, 0.3742], ["O", "4i", 0, 0.5, 0.2303]], "relaxed_in": "r²SCAN", "starting_structure": "a calculated one, made by putting other elements into a structure from the Materials Project or the Crystallography Open Database and relaxing it with the learned potential PET-OMat"}, "values": {"r²SCAN_gap_without_the_coupling_eV": 2.54, "r²SCAN_gap_with_the_coupling_eV": 2.53, "valence_top_at": "M", "conduction_bottom_at": "Γ", "valence_spin_splitting_meV": 0, "valence_spin_splitting_coefficient_α_eV_Å": 0, "conduction_spin_splitting_meV": 0, "conduction_spin_splitting_coefficient_α_eV_Å": 0}, "measured": ["Measured on KBa2Ta3O10 (phase not stated): band gap 3.5 eV (powder)."], "ground_state": {"method": "r²SCAN", "program": "dft", "energy_above_hull_meV_per_atom": 37, "magnetic_order": "none"}, "notes_on_the_results": {"notes": ["Without the coupling, neither edge is a threefold level that lies clear of the other bands, so no split-off energy is given."]}, "run_times": {"this_property": ["r²SCAN+SOC single point with band energies (16 atoms, 32 k-points, with a search for the band edges over many further k-points): 11 s on 16 vCPUs (Intel Xeon)."]}}